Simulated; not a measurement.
{"formula": "Mg3SeS2", "space_group": "Immm", "property": "point defect", "of": {"defect": "N on Se's site"}, "method": {"name": "r²SCAN supercell at one k-point, searched from several starting structures in PBEsol, corrected for its size, and set against HSE06's band edges", "program": "VASP 6.6.1, with our DFT code for the band edges and the permittivity, and pydefect 0.10.1 for the correction", "known_error": "Twenty-four acceptors' levels were 0.26 eV from measured ones on average, and mostly too deep, and localised holes were up to 0.8 eV too deep; formation energies were 0.5 eV off for Schottky and Frenkel pairs, nearly all in halides, and a like calculation of neutral oxygen vacancies was 0.8 eV off."}, "notes": ["Charges from +1 to −1 were calculated, in a supercell of 54 atoms whose images lie 11.2 Å apart. There, at one mean-value k-point, away from Γ, VASP relaxed nine defect structures with PBEsol, and then, with r²SCAN, the best at each charge that the defect held. A relaxation stops, often at its first step in the second functional, once it is predicted to gain under 4 meV more in the first or 8 meV in the second, and that gain is counted. One that runs out of steps may have up to 50 meV left. The size correction (after Kumagai and Oba) uses a static permittivity of 15.5 to 17.0 by axis.", "Aligned by the mean electrostatic potential, HSE06's valence-band top lies 0.37 eV below r²SCAN's, and its conduction-band bottom 0.08 eV below r²SCAN's, whose gap is 2.93 eV with the supercell's settings. Unless it is said below, a deep level stays put while those edges move, so its depth changes by that edge's shift.", "The remaining notes are on the crystal's structure and ground state.", "The gap in r²SCAN is typically 20 to 30% too narrow, by our tests."], "caution": "Some of these results are doubtful; see the notes after them.", "structure": {"cell": {"a": 3.74, "b": 5.302, "c": 11.236}, "sites": [["Mg", "2a", 0, 0, 0], ["Mg", "4i", 0, 0, 0.3254], ["Se", "2d", 0.5, 0, 0.5], ["S", "4j", 0.5, 0, 0.1665]], "relaxed_in": "r²SCAN", "starting_structure": "a calculated one from the Alexandria database"}, "values": {"host_band_gap_eV": 3.22, "stable_charges": [0, -1], "further_charges_may_be_stable": true, "transition_levels": [{"charges": "0/-1", "above_valence_band_eV": 0.6, "below_conduction_band_eV": 2.62, "kind": "hole localised at the defect"}], "formation_energy_with_fermi_level_at_valence_band_top_eV": {"0": 2.27, "-1": 2.87}, "formation_energy_with_fermi_level_in_mid_gap_eV": 1.26, "growth_for_these_energies": {"favours_the_defect": "most", "chemical_potentials_from_elements_at_0_K_eV": {"N": -1.03, "Se": -2.1}, "in_equilibrium_with": ["the phases into which the crystal would decompose, in its place", "N₂ gas at 1000 K and 1 bar", "solid MgSe from the Materials Project", "solid Mg₃N₂ from the Materials Project"]}, "unpaired_electrons": {"0": 1, "-1": 0}, "capture_of_a_carrier": {"charge_before": 0, "captures": "electron", "zero_phonon_line_eV": 2.62, "relaxation_energy_eV": 1.09, "mean_phonon_energy_meV": 33, "huang_rhys_factor": 33.1, "classical_barrier_to_nonradiative_capture_eV": 0.54, "emission_peak_if_radiative_eV": 1.53, "emission_width_at_300_K_eV": 0.59}}, "ground_state": {"method": "r²SCAN", "program": "our DFT code", "energy_above_hull_meV_per_atom": 15, "magnetic_order": "none"}, "notes_on_the_results": {"notes": ["At the level (0/−1) the hole is localised on a single N (one with 6 Mg neighbours). Its energy is taken from the orbital that it empties, in the distorted cell with that orbital filled, since r²SCAN would spread it out, and moves with the valence-band top from r²SCAN to HSE06. It isn't known whether the defect can turn positive, since no starting structure put a second hole into the first one's distortion.", "At a charge of −1, it has 6 Mg at 2.26 Å, where Se had 6 Mg at 2.65 to 2.71 Å. At a charge of 0 the defect has the localised hole. 71% of its orbital is on one N. The N's 6 bonds to Mg, of 2.26 Å, lengthen by between 0.01 and 0.53 Å.", "These energies put the crystal 15 meV per atom above its competing phases of other formulas, which is within the functional's error, so it is taken as level with them, which narrows the chemical potentials' range or fixes them.", "At a charge of 0 the defect can capture an electron from the conduction-band bottom, which frees 2.62 eV. The atoms then move, by 3.8 amu^½ Å in mass-weighted distance, and give 1.09 eV to phonons, so the emission peaks at 1.53 eV. Of that relaxation, 0.29 eV is the correction for the cell's size, mostly for the ions' polarisation beyond it. The motion and its forces are only those within the cell. By the forces that set off that motion, the phonons' mean energy is 33 meV, and so the Huang–Rhys factor is 33. That makes the band 0.45 eV wide at half its height in the cold, and 0.59 eV at 300 K. The two states' parabolas cross 0.54 eV up, which is the classical barrier to capture without light. Any error in HSE06's gap passes into these energies. Stiff modes rule the phonons' mean energy, so the Huang–Rhys factor is a lower bound. In our tests in GaN, this method's emission peaks were 0.15 to 0.9 eV too low.", "N₂ is taken as no richer than at 1000 K and 1 bar, and all else is at 0 K. With the Fermi level less than 0.35 eV below the conduction-band bottom its energy is below zero, so it would form until it had pushed the Fermi level back.", "Only the nearest neighbours are listed, so longer bonds may be left out. HSE06 often makes so wide a gap too narrow, by a few tenths of an eV or, in the widest, by over 2 eV, so levels may lie further from one edge or both than is given, and one just inside the true gap may be missed. The edges' error also passes into the formation energies of charged states, and of those with a shallow or localised carrier."]}, "run_times": {"this_property": ["Our DFT code, r²SCAN single point (6 atoms, 72 k-points): 7 s on 4 vCPUs (AMD EPYC).", "Our DFT code, HSE06 single point with band energies (6 atoms, 72 k-points, bands at 1 k-point): 22 s on 16 vCPUs (AMD EPYC).", "Our DFT code, r²SCAN single point with band energies (6 atoms, 243 k-points, bands at 4 k-points): 10 s on 4 vCPUs (AMD EPYC).", "Our DFT code, r²SCAN DFPT Γ-point phonons, permittivity and Born charges with their ground state (6 atoms, 135 k-points, further k-points of its own for the field's response): 13 s on 16 vCPUs (AMD EPYC).", "pydefect, finite-size charge corrections, 16 runs: 2 to 3 s each on 4 vCPUs, summing to 40 s.", "Its runs, timed or not, include those on the perfect crystal, and any on an element, but not those behind its hull of competing phases."]}}